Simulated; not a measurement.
{"formula": "Rb3SmP2S8", "space_group": "P2_1", "property": "surface energy and band edges", "of": {"face": "(1 0 -1)", "termination": "Rb, with S at 0.60 Å beneath it as cut"}, "method": {"name": "r²SCAN+rVV10 on a slab, with HSE06 for the band edges that are marked so", "program": "our DFT code", "known_error": "In our tests on ten faces, ionisation energies were on average 0.4 eV off in HSE06 and 0.8 in r²SCAN, and up to 1.1 and 1.7 too low (MgO), and seven faces' affinities 0.3 and 0.4 eV off on average, and up to 0.9 and 1.2; the surface energy is untested."}, "notes": ["The cut breaks 19.8 Rb–S (3.45 to 4.02 Å) bonds per nm², for the two new faces together.", "The band edges leave out the 4f levels of Sm, which may really lie in the gap and set the ionisation energy or the affinity.", "The slab is bare and stoichiometric. A learned potential (PET-OMat) chose its cut and starting positions, from which r²SCAN+rVV10 relaxed it, with its middle held. A reconstruction may have been missed.", "The remaining notes are on the crystal's structure and ground state.", "Sm is calculated as trivalent, with its 4f electrons held in the core, so their moment and levels are left out. Its PAW file is pslibrary's, regenerated with an added f projector that was set by agreement with VASP.", "Sm's empty 4f level may really lie below the conduction band, and narrow the gap.", "The gap in r²SCAN+rVV10 is usually too narrow, unless a real 4f level lies inside it."], "structure": {"cell": {"a": 9.624, "b": 6.758, "c": 11.373, "beta": 89.37}, "sites": [["Rb", "2a", 0.0995, -0.001, 0.347], ["Rb", "2a", 0.1348, 0.4961, 0.0878], ["Rb", "2a", 0.3421, 0.5, 0.5657], ["Sm", "2a", 0.3888, 0.9792, 0.8493], ["P", "2a", 0.1302, 0.0018, 0.6857], ["P", "2a", 0.4067, 0.0192, 0.1607], ["S", "2a", 0.0564, 0.5072, 0.3917], ["S", "2a", 0.1497, 0.7523, 0.7891], ["S", "2a", 0.1585, 0.242, 0.7938], ["S", "2a", 0.2302, 0.9987, 0.0633], ["S", "2a", 0.3039, 0.9975, 0.5805], ["S", "2a", 0.3981, 0.2592, 0.2695], ["S", "2a", 0.433, 0.5748, 0.9557], ["S", "2a", 0.4307, 0.7703, 0.2591]], "relaxed_in": "r²SCAN+rVV10", "starting_structure": "a calculated one from the Materials Project", "slab": {"atoms": 84, "thickness_A": 21.9, "surface_cell": {"a": 6.76, "b": 14.98, "gamma": 90.0}}}, "values": {"surface_energy_J_per_m2": 0.22, "ionisation_energy_eV": 4.39, "electron_affinity_eV": 1.97, "ionisation_energy_hse06_eV": 4.81, "electron_affinity_hse06_eV": 1.67, "gap_at_face_eV": 2.41, "tensile_surface_stress_averaged_over_directions_N_per_m": 0.1, "outer_atoms_move_out_from_slab_middle_A": {"Rb": -0.12}}, "ground_state": {"method": "r²SCAN+rVV10", "program": "our DFT code", "energy_above_hull_meV_per_atom": 0, "magnetic_order_without_4f_moments": "none"}, "run_times": {"this_property": ["The learned potential PET-OMat, first guess at the structure, which DFT may not use (28 atoms): 10 s on 4 vCPUs (Intel Xeon).", "The learned potential PET-OMat, screening and relaxations of candidate slabs, 3 runs (at most 128 atoms): from 58 s (1 face) to 10 min (16 faces) on 16 vCPUs, summing to 14 min.", "Our DFT code, r²SCAN+rVV10 relaxation in a fixed cell, 8 runs (cell with vacuum): from 35 s (28 atoms, 6 k-points, 6 steps) to 3.8 min (140 atoms, 3 k-points, 7 steps) on 16 vCPUs (Intel Xeon), summing to 15 min.", "Our DFT code, r²SCAN+rVV10 single point, 13 runs: from 10 s (28 atoms, 3×3×3 k-mesh) to 2.0 min (140 atoms, 3 k-points, cell with vacuum) on 16 vCPUs, summing to 12 min.", "Our DFT code, r²SCAN+rVV10 single point, 2 runs (28 atoms): 48 s (15 k-points) and 55 s (4 k-points, cell with vacuum) on 4 vCPUs (Intel Xeon).", "Our DFT code, r²SCAN+rVV10 single point with band energies, 5 runs: from 21 s (28 atoms, 18 k-points, bands at 1 k-point) to 11 min (140 atoms, 3 k-points, bands at 10 k-points, cell with vacuum) on 16 vCPUs (Intel Xeon), summing to 23 min.", "Our DFT code, r²SCAN+rVV10 single point with band energies (28 atoms, 12 k-points, bands at 1 k-point): 50 s on 4 vCPUs (Intel Xeon).", "Our DFT code, HSE06 single point with band energies (28 atoms, 18 k-points, bands at 1 k-point): 5.4 min on 32 vCPUs (Intel Xeon).", "Our DFT code, HSE06 single point, 2 runs (cell with vacuum): 3.6 min (28 atoms, 4 k-points) and 40 min (56 atoms, 2 k-points) on 16 vCPUs (Intel Xeon).", "Our DFT code, HSE06 single point, 2 runs (84 atoms, 2 k-points, cell with vacuum): 31 to 94 min each on 32 vCPUs.", "Together these used 98 vCPU-hours.", "These runs were for 4 cuts of its faces together."]}}